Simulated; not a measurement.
{"formula": "Tl2NpPuSe4", "space_group": "P2/m", "property": "magnetic ground state among collinear orders", "method": {"name": "r²SCAN+rVV10", "program": "dft", "known_error": "On compounds of Ce, Yb and the actinides in our tests, it told rightly whether a magnet has a net moment or is an antiferromagnet in 29 of 41, and gave moments to 30 of 43 that have no magnetic order."}, "notes": ["The moments are spins alone, and a site's is that within a sphere whose radius is about 0.4 of its atom's shortest bond.", "A label such as Se1 counts that element's sites, in the structure's order.", "A partly filled 5f shell has several states in r²SCAN, and a calculation can end in one that is up to 0.1 eV per atom above the lowest, with another gap and another ranking of the magnetic orders.", "The moments on neptunium and plutonium are the spins alone, without the orbital moment, which opposes the spin and is usually as large or larger. The real moments on neptunium and plutonium, and their order, may be quite different, or they may vanish. With five 5f electrons plutonium's real moment is about 1 μB at most, and with six it is zero, so a larger spin here doesn't mean a larger real moment."], "caution": "Some of these results are doubtful; see the notes after them.", "values": {"magnetic_order": "antiferromagnetic", "kind_of_order_is_decided_in_this_method": false, "net_moment_μB_per_formula_unit": 0.0, "site_moments_μB": {"Np": [3.7, -3.7], "Pu": [4.87, -4.87], "Se1": [0.06, -0.06], "Se2": [0.06, -0.06]}, "list_of_orders": null}, "structure": {"cell": {"a": 7.389, "b": 4.252, "c": 8.015, "beta": 107.89}, "sites": [["Tl", "1a", 0, 0, 0], ["Tl", "1e", 0.5, 0.5, 0], ["Np", "1f", 0, 0.5, 0.5], ["Pu", "1g", 0.5, 0, 0.5], ["Se", "2m", 0.2367, 0, 0.7097], ["Se", "2n", 0.264, 0.5, 0.2911]], "relaxed_in": "r²SCAN+rVV10", "starting_structure": "a calculated one from the Alexandria database"}, "ground_state": {"method": "r²SCAN+rVV10", "program": "dft", "energy_above_hull_meV_per_atom": 0}, "notes_on_the_results": {"notes": ["The magnetic order is undecided, since the lowest states are too close to rank with confidence. One of them has a net moment of 9.0 μB per formula unit, and the values are for another. Spins are parallel out to 7.39 Å, and opposed in all of the Np–Pu pairs at 8.01 Å and in all of the Np–Np pairs at 8.02 Å. The spins form alternating (001) layers, 7.6 Å apart.", "This is the lowest state found from nine collinear starts. With the two compared states relaxed and with the full k-points, this state lies 0.8 meV per Np or Pu atom below parallel spins.", "The rougher runs and the final ones disagree, so the differences from parallel spins in the rougher runs aren't couplings of the spins, and the order is in doubt.", "r²SCAN puts the filled 5f levels of neptunium and plutonium too high and the empty ones too low, so the real gap may be much wider than r²SCAN's. The ground state leaves out spin–orbit coupling, which may narrow or close its gap.", "A further run with spin–orbit coupling isn't counted, since we couldn't show that it has the same state of the electrons.", "The electrons can settle in several states here, whose bands differ. The runs for the bands were checked against the state that gives the energy, by their energy and their gap on its k-mesh.", "A further start on the same structure and k-points, with the DFT code's light search for a lower state, ended at the same energy. That search tries few states, and is no full test of this one's stability, so there may be a lower one, with other bands."]}}